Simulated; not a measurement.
{"formula": "NbRh3", "space_group": "Pm-3m", "property": "relaxed structure and ground state", "method": {"name": "SCAN", "program": "VASP 6.6.1", "in_general": "The crystal is relaxed with density functional theory in VASP, a plane-wave PAW code, using SCAN, a meta-GGA functional, with spin. DFT starts from a learned potential's guess (PET-MAD or PET-OMat) where that lies near the starting structure, and from the starting structure too where the guess goes far. A few collinear magnetic orders are tried wherever a moment survives, and the relaxation keeps the starting symmetry unless such an order lowers it. All this is at 0 K, for perfectly ordered crystals, without zero-point energy, spin–orbit coupling, a Hubbard U or long-range dispersion forces. VASP gives the energies, forces and stresses, and our own optimiser moves the atoms and the cell, with the stress corrected for the finite cutoff."}, "values": {"volume_Å3_per_atom": 14.3, "density_g_per_cm3": 11.66, "formation_energy_eV_per_atom": -0.606, "band_gap_eV": 0.0, "magnetic_order": "none"}, "structure": {"cell": {"a": 3.853}, "sites": [["Nb", "1a", 0, 0, 0], ["Rh", "3c", 0, 0.5, 0.5]], "relaxed_in": "SCAN", "starting_structure": "a measured one from the Crystallography Open Database", "before_relaxation": {"space_group": "Pm-3m", "cell": {"a": 3.857}, "sites": [["Nb", "1a", 0, 0, 0], ["Rh", "3c", 0, 0.5, 0.5]]}}, "measured": ["Measured at an unlisted temperature: a = 3.857 Å (Transactions of the Metallurgical Society of AIME 230, 1250, 1964; COD 1539040). The relaxed volume is 0.3% smaller."], "notes_on_the_results": {"notes": ["Relaxed NbRh₃: space group Pm-3m, 4 atoms in the primitive cell, 14.30 Å³ per atom, 11.66 g/cm³", "Neighbours: Nb has 12 Rh at 2.72 Å [cuboctahedron]. Rh has 4 Nb at 2.72 Å and 8 Rh at 2.72 Å [cuboctahedron]. The shortest Nb–Nb distance is 3.85 Å.", "Formation energy: −0.606 eV per atom, from bcc Nb (space group Im-3m) and fcc Rh (space group Fm-3m).", "Magnetism: no moments. No lower state came from starting with parallel spins. The first, coarse run had moments, which died in the relaxation.", "Band gap (SCAN): none, so it is a metal. The density of states at the Fermi level, averaged over about 0.1 eV, is 0.46 per eV per atom."]}, "run_times": {"this_calculation": ["VASP, SCAN single point, 3 runs (4 atoms, light settings): from 56 s (500 k-points) to 5.2 min (500 k-points, spin-polarised) on 4 vCPUs (Intel Xeon), summing to 9.3 min.", "The learned potential PET-OMat, finite-difference Hessian to precondition DFT's relaxation, 3 runs (4 atoms): 8 s each on 4 vCPUs (Intel Xeon), summing to 24 s.", "VASP, SCAN relaxation, 2 runs (4 atoms, 500 k-points, spin-polarised, 3 steps): 2.7 to 4.5 min each on 4 vCPUs.", "VASP, SCAN relaxation (4 atoms, 2,048 k-points, 3 steps): 1.9 min on 16 vCPUs (AMD EPYC).", "VASP, SCAN single point with band energies (4 atoms, 686 k-points, bands at 85 k-points): 81 s on 4 vCPUs (Intel Xeon).", "Together these used 1.7 vCPU-hours."]}}